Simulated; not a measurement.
{"material": "amorphous SiO₂/largely crystalline HfO₂ with an oxide layer of Tl, at 3.6×10¹⁴ cations/cm²", "family": "thinner and thicker dipole layers between amorphous silica and largely crystalline hafnia", "design": {"dopant": "Tl", "codopant": null, "share": 50, "cations": 4}, "added_cations_1e14_per_cm2": {"Tl": 3.63}, "method": "Learned potentials made this structure. NEP89 quenched the two films, and PET-MAD relaxed them, and then, with every mass set to 25 u, melted the middle of the stack at 5000 K, held it at 3200 K for 4.5 ps, cooled it to 1400 K in 9 ps and then to 100 K, and relaxed it. r²SCAN at 500 eV (PAW, Γ point, dipole correction) then relaxed it for up to 12 steps, towards 0.12 eV/Å. Atoms tagged 0 stayed where the potentials put them, and those tagged 2 moved as one body. The undoped stacks' and crystalline oxides' values were calculated beforehand in the DFT code, with the same PAW files. A threshold shift is the vacuum step of a blank, which is the same stack with a layer of HfO₂, less this stack's. The blank's layer has as many cations as this one. What HSE06 adds to the blank is taken from a blank with eight. No cell was tested for whether bonds still join the silica to the hafnia.", "check_against_measurements": "At this dose the method failed its check. With La, Al and Y, mean shifts from the blank were 0.165 V off, where predicting no shift gives 0.166, though the three came out in the measured order. From the stack with no layer, which wasn't the check's zero, they were 0.05 V off. The measured values were interpolated or scaled from other doses, and the other elements and quantities are unchecked at this one. No measured shift was compared for Tl.", "limits": "There is no silicon channel, gate metal or fixed charge, and the layer was put at the interface by hand. The potentials have no explicit long-range electrostatics. PET-MAD's energies favour large dipoles more than r²SCAN's do, so it probably exaggerates differences between layers. The slab's free faces can set its gap. The melt's height is fixed by an assumed volume for each oxide, which the added thickness mostly repeats.", "note": "This is one small glass. Its step scatters from glass to glass by 0.6 to 1.2 V, depending on the layer, so only the mean of many is a prediction. A state's shares are as the DFT code divides it among the atoms, and another division would give other shares.", "zero_of_the_shifts": "The blank only adds HfO₂ to HfO₂, which should shift nothing, yet its vacuum step lies 0.21 ± 0.05 V from that of the stack with no layer, for an unknown cause. So the zero of these shifts is unsure by about that much, and those from the blank were mostly more negative than the measured ones.", "threshold_shift_of_all_cells_V": {"mean": -0.675, "standard_error": 0.078, "cells": 127, "mean_from_the_stack_with_no_layer": -0.463}, "r2SCAN": {"vacuum_step_hafnia_less_silica_eV": -0.985, "slab_gap_eV": 3.754, "highest_filled_state_shares": {"Si": 0.02, "O": 0.57, "Hf": 0.02, "Tl": 0.39}, "lowest_empty_state_shares": {"Si": 0.0, "O": 0.39, "Hf": 0.6, "Tl": 0.01}, "threshold_shift_V": 0.296, "largest_force_left_eV_per_angstrom": 0.132, "dopants": {"Tl": {"effective_coordination_number": 3.71, "oxygen_bond_angstrom": 2.656, "share_of_its_oxygens_on_Si": 0.25, "share_of_its_oxygens_on_Hf": 0.81}}, "Si_O_Si_bridges": 45, "oxygens_on_one_Si": 6, "O_O_bonds": 0}, "structure_from_the_learned_potentials": {"cell_angstrom": [10.5, 10.5, 28.0], "elements": "Si O O O O O O O O O Si O Si O O Si Si Si O O O O Si O O O O O Si O O Si O O O Si Si O O O O O O O O Si O Si O O Si Si Si O Si Si Si Si O O Si O O Si O O O Si O O Si O O O Hf Hf Hf O O Hf Hf O O O O Hf O O O Hf O O Hf O O O Hf O O Hf Hf Hf O Hf O O O O Hf O Hf O O O Hf Hf O O O O Hf O Hf O Hf O O O O Hf O O O O O O O Hf O O O O Hf Hf O Tl O Tl Tl Tl", "tags": "101111111000101100001001001001001111110001001000101111111000110011000111211211111111222211121212121221211221222221112122212122121222112111211222111111", "positions_angstrom": [[7.234, 4.167, 12.705], [1.604, 3.578, 8.659], [8.862, 1.608, 9.794], [0.675, 3.252, 11.128], [7.528, 5.716, 12.222], [8.048, 9.596, 9.726], [7.173, 0.568, 11.637], [5.695, 3.822, 12.332], [5.432, 9.362, 10.591], [5.848, 6.997, 9.022], [1.526, 3.075, 7.126], [8.261, 9.441, 5.395], [8.409, 1.645, 11.352], [1.726, 1.472, 7.061], [9.873, 6.836, 11.744], [0.809, 8.882, 14.142], [8.939, 3.014, 6.041], [4.393, 4.19, 7.068], [9.164, 0.213, 7.518], [5.529, 4.785, 6.01], [2.803, 9.819, 10.167], [5.599, 0.946, 6.224], [9.341, 0.075, 5.901], [0.591, 9.394, 12.623], [7.541, 5.536, 7.58], [2.897, 3.779, 6.463], [3.241, 3.319, 11.627], [0.413, 10.182, 5.639], [8.28, 0.438, 8.839], [9.969, 9.104, 15.055], [4.138, 5.215, 8.301], [7.196, 8.347, 6.027], [10.243, 5.309, 9.527], [7.532, 8.336, 11.899], [0.4, 10.437, 10.238], [0.482, 0.284, 11.825], [1.374, 9.37, 9.5], [7.65, 3.948, 14.22], [1.435, 9.415, 7.879], [3.192, 10.084, 5.99], [8.231, 4.339, 5.338], [9.632, 1.066, 12.256], [5.116, 2.912, 7.764], [6.744, 0.899, 8.554], [8.237, 6.83, 9.858], [7.1, 5.345, 6.02], [7.702, 2.66, 7.065], [7.386, 6.855, 8.523], [3.614, 7.686, 9.342], [7.171, 6.848, 5.34], [0.976, 4.312, 9.945], [4.464, 6.301, 9.436], [1.806, 2.851, 12.246], [8.068, 3.142, 11.737], [4.181, 9.214, 9.558], [8.258, 6.927, 11.474], [7.003, 9.577, 10.975], [1.708, 10.411, 6.622], [7.702, 8.119, 7.557], [9.097, 1.572, 5.25], [4.262, 4.528, 12.078], [3.731, 5.11, 13.47], [4.488, 10.1, 8.22], [6.295, 1.896, 7.362], [0.788, 7.906, 9.799], [1.745, 1.214, 12.245], [5.653, 8.899, 6.045], [4.717, 10.113, 6.61], [10.487, 3.394, 6.552], [1.726, 5.596, 10.723], [0.374, 6.533, 10.482], [4.489, 5.626, 10.89], [4.741, 5.967, 22.75], [1.075, 5.968, 19.094], [5.212, 6.093, 17.47], [6.18, 9.47, 21.224], [10.261, 2.663, 17.432], [3.94, 8.084, 17.658], [1.344, 8.051, 16.949], [7.858, 0.608, 18.532], [2.27, 7.59, 18.677], [4.596, 9.072, 15.308], [6.361, 2.37, 18.999], [6.447, 5.763, 19.089], [2.299, 5.969, 22.699], [0.93, 2.469, 21.218], [9.992, 9.469, 22.75], [5.065, 0.72, 20.932], [3.603, 2.732, 18.532], [5.085, 2.25, 17.252], [8.903, 2.363, 18.916], [10.314, 7.719, 20.936], [5.492, 9.36, 17.141], [5.066, 7.718, 20.937], [3.606, 5.996, 15.995], [10.315, 4.22, 20.934], [0.107, 9.852, 16.81], [2.299, 2.469, 22.692], [9.225, 9.646, 18.243], [8.846, 4.218, 22.327], [6.183, 2.469, 21.228], [7.524, 4.027, 18.589], [9.992, 5.968, 22.75], [2.958, 7.972, 15.591], [3.619, 5.827, 18.727], [5.065, 4.218, 20.936], [2.341, 0.717, 20.736], [8.983, 4.222, 17.212], [0.931, 5.97, 21.224], [2.3, 9.473, 22.697], [3.593, 4.216, 22.324], [7.55, 2.472, 22.706], [7.593, 4.214, 20.743], [6.523, 0.724, 16.878], [2.293, 4.323, 18.624], [2.853, 4.263, 15.067], [7.593, 0.724, 20.743], [1.572, 7.441, 14.183], [7.592, 7.719, 20.742], [4.74, 9.468, 22.748], [3.593, 0.717, 22.322], [1.091, 2.582, 19.101], [6.18, 5.968, 21.226], [5.989, 4.178, 17.139], [3.594, 7.717, 22.325], [7.55, 9.472, 22.697], [6.41, 9.664, 19.016], [2.343, 4.22, 20.738], [1.225, 1.009, 17.106], [8.845, 7.718, 22.326], [9.994, 2.467, 22.747], [10.314, 0.718, 20.932], [1.922, 9.768, 14.987], [1.595, 3.384, 13.748], [4.741, 2.466, 22.75], [4.068, 0.386, 17.611], [9.268, 1.119, 16.631], [2.462, 0.905, 18.642], [7.55, 5.97, 22.699], [6.409, 7.562, 16.917], [1.534, 9.534, 19.054], [2.343, 7.718, 20.742], [0.93, 9.469, 21.222], [8.846, 0.718, 22.327], [1.481, 3.984, 16.778], [8.984, 5.748, 15.138], [4.056, 2.823, 15.618], [4.021, 0.534, 13.783], [8.68, 7.25, 18.487], [7.782, 1.348, 14.601]]}, "structure_after_r2SCAN": {"cell_angstrom": [10.5, 10.5, 28.0], "elements": "Si O O O O O O O O O Si O Si O O Si Si Si O O O O Si O O O O O Si O O Si O O O Si Si O O O O O O O O Si O Si O O Si Si Si O Si Si Si Si O O Si O O Si O O O Si O O Si O O O Hf Hf Hf O O Hf Hf O O O O Hf O O O Hf O O Hf O O O Hf O O Hf Hf Hf O Hf O O O O Hf O Hf O O O Hf Hf O O O O Hf O Hf O Hf O O O O Hf O O O O O O O Hf O O O O Hf Hf O Tl O Tl Tl Tl", "tags": "101111111000101100001001001001001111110001001000101111111000110011000111211211111111222211121212121221211221222221112122212122121222112111211222111111", "positions_angstrom": [[7.284, 4.198, 12.724], [1.604, 3.578, 8.659], [8.847, 1.614, 9.798], [0.716, 3.343, 11.169], [7.565, 5.727, 12.203], [8.06, 9.599, 9.726], [7.183, 0.565, 11.646], [5.736, 3.859, 12.392], [5.45, 9.359, 10.59], [5.848, 6.997, 9.022], [1.526, 3.075, 7.126], [8.261, 9.441, 5.395], [8.419, 1.638, 11.363], [1.726, 1.472, 7.061], [9.904, 6.85, 11.734], [0.834, 8.944, 14.083], [8.939, 3.014, 6.041], [4.393, 4.19, 7.068], [9.164, 0.213, 7.518], [5.529, 4.785, 6.01], [2.824, 9.83, 10.168], [5.599, 0.946, 6.224], [9.341, 0.075, 5.901], [0.713, 9.426, 12.546], [7.541, 5.536, 7.58], [2.897, 3.779, 6.463], [3.28, 3.384, 11.678], [0.413, 10.182, 5.639], [8.28, 0.438, 8.839], [9.943, 9.14, 14.906], [4.138, 5.215, 8.301], [7.196, 8.347, 6.027], [10.266, 5.34, 9.518], [7.556, 8.338, 11.896], [0.454, 10.533, 10.212], [0.535, 0.348, 11.808], [1.389, 9.414, 9.501], [7.722, 4.033, 14.24], [1.435, 9.415, 7.879], [3.192, 10.084, 5.99], [8.231, 4.339, 5.338], [9.654, 1.064, 12.248], [5.116, 2.912, 7.764], [6.744, 0.899, 8.554], [8.25, 6.836, 9.849], [7.1, 5.345, 6.02], [7.702, 2.66, 7.065], [7.386, 6.855, 8.523], [3.621, 7.686, 9.352], [7.171, 6.848, 5.34], [1.005, 4.352, 9.939], [4.468, 6.3, 9.439], [1.839, 2.942, 12.297], [8.086, 3.134, 11.774], [4.195, 9.214, 9.562], [8.291, 6.94, 11.462], [7.019, 9.578, 10.98], [1.708, 10.411, 6.622], [7.702, 8.119, 7.557], [9.097, 1.572, 5.25], [4.315, 4.579, 12.118], [3.799, 5.208, 13.496], [4.488, 10.1, 8.22], [6.295, 1.896, 7.362], [0.765, 7.966, 9.803], [1.758, 1.305, 12.281], [5.653, 8.899, 6.045], [4.717, 10.113, 6.61], [10.487, 3.394, 6.552], [1.772, 5.654, 10.676], [0.401, 6.571, 10.463], [4.534, 5.636, 10.896], [4.79, 6.17, 22.873], [1.095, 6.184, 19.205], [5.236, 6.284, 17.579], [6.229, 9.673, 21.346], [10.345, 2.89, 17.359], [3.962, 8.263, 17.769], [1.377, 8.346, 17.037], [7.769, 0.786, 18.725], [2.255, 7.827, 18.777], [4.549, 9.332, 15.436], [6.392, 2.577, 19.138], [6.508, 5.971, 19.178], [2.348, 6.172, 22.822], [0.978, 2.672, 21.341], [10.041, 9.672, 22.873], [5.114, 0.923, 21.055], [3.609, 2.945, 18.627], [5.092, 2.455, 17.388], [8.918, 2.474, 18.746], [10.363, 7.922, 21.058], [5.489, 9.55, 17.236], [5.115, 7.921, 21.06], [3.657, 6.201, 16.035], [10.364, 4.423, 21.057], [0.073, 10.22, 16.509], [2.348, 2.672, 22.814], [9.177, 10.08, 17.963], [8.895, 4.42, 22.45], [6.232, 2.672, 21.351], [7.58, 4.233, 18.668], [10.041, 6.171, 22.873], [2.947, 8.167, 15.701], [3.632, 6.002, 18.797], [5.114, 4.42, 21.059], [2.39, 0.919, 20.859], [9.064, 4.514, 17.34], [0.98, 6.172, 21.347], [2.348, 9.675, 22.82], [3.642, 4.419, 22.447], [7.599, 2.674, 22.829], [7.642, 4.417, 20.866], [6.558, 0.937, 17.019], [2.287, 4.524, 18.739], [2.9, 4.454, 15.117], [7.642, 0.927, 20.866], [1.655, 7.55, 14.24], [7.641, 7.921, 20.865], [4.789, 9.671, 22.87], [3.642, 0.92, 22.444], [1.096, 2.788, 19.19], [6.229, 6.17, 21.349], [6.048, 4.364, 17.248], [3.643, 7.92, 22.448], [7.599, 9.675, 22.82], [6.41, 9.798, 19.147], [2.392, 4.423, 20.86], [1.287, 1.172, 17.224], [8.894, 7.921, 22.449], [10.043, 2.67, 22.87], [10.363, 0.921, 21.055], [1.818, 9.94, 14.98], [1.665, 3.498, 13.797], [4.79, 2.669, 22.873], [4.106, 0.588, 17.776], [9.659, 1.546, 16.057], [2.463, 1.089, 18.768], [7.599, 6.173, 22.822], [6.416, 7.759, 16.991], [1.588, 9.723, 19.25], [2.392, 7.921, 20.864], [0.979, 9.672, 21.345], [8.895, 0.921, 22.449], [1.53, 4.195, 16.842], [8.85, 5.957, 15.197], [4.099, 3.041, 15.728], [4.059, 0.748, 13.84], [8.714, 7.584, 18.528], [7.686, 1.498, 14.609]]}, "run_times": ["melt and quench of 2 cells with the learned potential PET-MAD, 64 runs (150 atoms): 1,851 to 4,333 s each on 4 vCPUs (AMD EPYC, Intel Xeon).", "r²SCAN relaxation, 127 runs (150 atoms): 107 to 1,980 s each on 16 vCPUs (AMD EPYC, Intel Xeon).", "HSE06 single point, 4 runs (150 atoms): 478 to 861 s each on 16 vCPUs (AMD EPYC, Intel Xeon)."]}